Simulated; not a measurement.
{"formula": "LaCoSi3", "space_group": "I4mm", "property": "surface energy and work function", "of": {"face": "(1 0 1)", "terminations": ["La, with Si at 0.93 Å beneath it as cut", "Si, with Si at 0.63 Å and Co at 1.53 Å beneath it as cut"]}, "method": {"name": "r²SCAN on a slab", "program": "dft", "known_error": "In our r²SCAN tests, work functions were 0.2 eV too low on average and up to 0.7 (37 faces of 16 crystals), and five elements' mean surface energies within 21% of measurement; compounds' are untested."}, "notes": ["The slab has no spin, so any moment that Co would take up at the face is left out.", "The surface stress is rough: in our test on one face of a metal, it went from 0.8 to 1.9 N/m with the mesh and the thickness.", "The cut breaks 27.4 La–Si (3.05 to 3.23 Å), 9.1 La–Co (3.31 Å), 4.6 Co–Si (2.29 Å) and 4.6 Si–Si (2.61 Å) bonds per nm², for the two new faces together.", "The slab's two sides differ, so its energy and stress are their means, and any pair of numbers is in the order of the terminations.", "The slab is bare and stoichiometric. A learned potential (PET-OMat) chose its cut and starting positions, from which r²SCAN relaxed it, with its middle held. A reconstruction may have been missed, and no other thickness was tried."], "structure": {"cell": {"a": 4.167, "c": 9.64}, "sites": [["La", "2a", 0, 0, 0], ["Co", "2a", 0, 0, 0.3429], ["Si", "2a", 0, 0, 0.5796], ["Si", "4b", 0, 0.5, 0.2435]], "relaxed_in": "r²SCAN", "starting_structure": "a calculated one from the Materials Project", "slab": {"atoms": 20, "thickness_A": 15.3, "surface_cell": {"a": 4.17, "b": 5.65, "gamma": 111.6}}}, "values": {"mean_surface_energy_J_per_m2": 1.48, "work_function_eV": [1.91, 4.79], "mean_tensile_surface_stress_averaged_over_directions_N_per_m": 1.9, "outer_atoms_move_out_from_slab_middle_A": [{"La": -0.15}, {"Si": -0.18}]}, "ground_state": {"method": "r²SCAN", "program": "dft", "energy_above_hull_meV_per_atom": 0, "magnetic_order": "none"}, "notes_on_the_results": {"notes": ["Another cut of this face gives 1.43 J/m², as the mean of its two sides."]}, "run_times": {"this_property": ["The learned potential PET-OMat, first guess at the structure, which DFT may not use (5 atoms): 14 s on 4 vCPUs (AMD EPYC).", "The learned potential PET-OMat, screening and relaxations of candidate slabs, 3 runs (at most 112 atoms): from 32 s (1 face) to 2.8 min (12 faces) on 16 vCPUs (AMD EPYC), summing to 4.0 min.", "r²SCAN relaxation in a fixed cell, 4 runs (cell with vacuum): from 17 s (15 atoms, 81 k-points, 5 steps) to 98 s (40 atoms, 35 k-points, 6 steps) on 16 vCPUs (AMD EPYC), summing to 3.0 min.", "r²SCAN single point, 5 runs: from 34 s (20 atoms, 169 k-points, cell with vacuum) to 92 s (40 atoms, 70 k-points, cell with vacuum) on 16 vCPUs (AMD EPYC), summing to 4.9 min.", "r²SCAN single point, 3 runs: from 43 s (15 atoms, 169 k-points, cell with vacuum) to 67 s (5 atoms, 2,873 k-points) on 4 vCPUs (AMD EPYC), summing to 2.8 min.", "Together these used 3.4 vCPU-hours.", "These runs were for 4 cuts of its faces together."]}}